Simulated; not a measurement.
{"formula": "Sr3TaO6", "space_group": "C2/m", "property": "relaxed structure and formation energy", "method": {"name": "r²SCAN", "program": "dft", "known_error": "On oxides and halides in our tests, it missed measured formation enthalpies by 0.07 eV per atom and volumes by 1% on average. Its competing phases and elements may have used one too. Put on one zero, their energies agreed within 0.13 meV per atom in nine of ten, but about one magnetic run in fifty ended in another state."}, "notes": ["A learned potential took the relaxation's first steps, and DFT finished it. No distortion of lower symmetry was looked for, except any that an order of spins or orbitals brings, so the crystal may be unstable against one.", "The values with spin–orbit coupling rest on a further run, with no atom moved and the spins started along c. All the others leave it out.", "The hull is built from a list of measured and predicted phases of these elements, in the same method. Most of those were relaxed by a learned potential and then loosely by DFT, which in a few left the potential's cell as it was.", "In our tests the cohesive energies of 22 transition metals missed by 0.4 eV per atom on average, and a compound carries its elements' errors in proportion.", "The states at the Fermi level are averaged over about 0.1 eV.", "A label such as Sr1 counts that element's sites, in the structure's order.", "The formation energy is relative to fcc Sr (ferromagnetic in r²SCAN, unlike the real metal; the moments lower that metal by about 8 meV per Sr atom), bcc Ta and O₂ molecules.", "Our list of phases has no other structure of this formula, so none was compared.", "r²SCAN can give a metal moments that are too large, or that the real one lacks, and can choose the wrong order."], "caution": "Some of these results are doubtful; see the notes after them.", "values": {"formation_energy_eV_per_atom": -2.969, "energy_above_hull_meV_per_atom": 104, "cohesive_energy_eV_per_atom": 6.01, "band_gap_eV": 0.0, "states_at_fermi_level_per_eV_per_atom": 0.41, "unenhanced_sommerfeld_coefficient_mJ_per_K2_per_mol_of_atoms": 0.96, "density_g_per_cm3": 5.79, "volume_Å3_per_atom": 15.47, "magnetic_order": "ferromagnetic", "kind_of_order_is_decided_in_this_method": true, "net_moment_μB_per_formula_unit": 1.0, "formation_energy_with_spin_orbit_eV_per_atom": -2.968, "band_gap_with_spin_orbit_eV": 0.0, "states_at_fermi_level_with_spin_orbit_per_eV_per_atom": 0.41, "dimensions_of_bonding": 3, "is_polar": false, "nearest_neighbours_Å": {"Ta–O": 1.99, "Sr–O": 2.43}, "neighbours": {"Sr1": "6 O (4 at 2.43 and 2 at 2.52 Å) [SrO₆ octahedron, angles 84 to 96°]", "Sr2": "7 O (5 at 2.49 to 2.56 and 2 at 3.15 Å) [2 more O at 3.43 Å]", "Ta": "6 O (4 at 1.99 and 2 at 2.00 Å) [TaO₆ octahedron]", "O1": "1 Ta at 2.00 Å and 4 Sr (1 at 2.49, 1 at 2.52 and 2 at 3.15 Å)", "O2": "1 Ta at 1.99 Å and 3 Sr (1 at 2.43, 1 at 2.52 and 1 at 2.56 Å)"}, "shortest_distances_of_other_pairs_Å": {"Sr–Ta": 3.5, "Sr–Sr": 3.59}, "lowest_mixture_of_other_formulas": [{"formula": "Sr6Ta2O11", "space_group": "P1", "share_of_atoms": 0.475, "formation_energy_eV_per_atom": -3.219, "structure_is_by_analogy": true}, {"formula": "Sr4Ta2O9", "space_group": "P2_1/c", "share_of_atoms": 0.375, "formation_energy_eV_per_atom": -3.276, "structure_is_from": "Alexandria"}, {"formula": "SrO2", "space_group": "C2/c", "share_of_atoms": 0.15, "formation_energy_eV_per_atom": -2.097, "structure_is_from": "OQMD"}], "energy_above_that_mixture_meV_per_atom": 104}, "structure": {"cell": {"a": 10.259, "b": 6.016, "c": 6.008, "beta": 123.45}, "sites": [["Sr", "2a", 0, 0, 0], ["Sr", "4i", 0.245, 0, 0.7157], ["Ta", "2d", 0, 0.5, 0.5], ["O", "4i", 0.2853, 0, 0.1649], ["O", "8j", 0.0692, 0.2694, 0.3501]], "relaxed_in": "r²SCAN", "before_relaxation": {"source": "a calculated one from the Alexandria database", "space_group": "C2/m", "cell": {"a": 10.347, "b": 6.076, "c": 6.05, "beta": 123.33}, "sites": [["Sr", "2a", 0, 0, 0], ["Sr", "4i", 0.2449, 0, 0.7149], ["Ta", "2d", 0, 0.5, 0.5], ["O", "4i", 0.286, 0, 0.1649], ["O", "8j", 0.0697, 0.2694, 0.35]]}}, "notes_on_the_results": {"notes": ["Through its 6 O, Sr1 shares edges with 6 Sr, and corners with 2 Sr (Sr–O–Sr 96°) and 6 Ta. Through its 7 O, Sr2 shares edges with 7 Sr and 3 Ta, and corners with 3 Sr and 1 Ta. Through its 6 O, Ta shares edges with 6 Sr, and corners with 8 Sr.", "The SrO₂ in the mixture lies 9 meV per atom below a measured form, which is in space group I4/mmm (COD 1010114).", "The crystal's carriers and moments are those of holes in its anions' p bands. A functional without exact exchange spreads such holes too far, and so can a hybrid on the same symmetric structure. A real crystal would probably trap them, on single anions or in bonds between two, and not be a magnetic metal."]}, "run_times": {"relaxation_and_ground_state": ["The learned potential PET-MAD, first guess at the structure, which DFT may not use (10 atoms): 17 s on 4 vCPUs (AMD EPYC).", "r²SCAN single point, 2 runs (10 atoms): 11 s (4×4×4 k-mesh, spin-polarised) and 11 s (192 k-points, light settings) on 4 vCPUs (AMD EPYC).", "r²SCAN single point, 17 runs (spin-polarised): from 7 s (10 atoms, 196 k-points, light settings) to 38 s (20 atoms, 108 k-points, light settings) on 16 vCPUs (AMD EPYC), summing to 4.3 min.", "r²SCAN relaxation, 2 runs (288 k-points, spin-polarised): 17 s (10 atoms, 5 steps) and 34 s (20 atoms, 4 steps) on 16 vCPUs (AMD EPYC).", "r²SCAN single point, 2 runs (20 atoms, 96 k-points, spin-polarised, light settings): 20 to 26 s each on 16 vCPUs (AMD EPYC).", "r²SCAN single point with band energies, 3 runs (10 atoms, 576 k-points, spin-polarised): from 18 s (bands at 22 k-points) to 37 s (bands at 400 k-points) on 16 vCPUs (AMD EPYC), summing to 73 s.", "r²SCAN single point with density of states (10 atoms, 5×5×5 k-mesh, 10×10×10 k-mesh for the density of states, spin-polarised): 14 s on 16 vCPUs (AMD EPYC).", "r²SCAN+SOC single point with density of states (10 atoms, 5×5×5 k-mesh, 10×10×10 k-mesh for the density of states): 80 s on 16 vCPUs (AMD EPYC).", "Together these used 2.4 vCPU-hours."]}}